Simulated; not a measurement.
{"series": "Splitting the dimer of GaEtZ2, in the gas", "what_changes": "the ligand Z", "about": "These values are gathered from the members' own records, and the series may have further members that aren't given here. A pair of members is compared in the methods that have both. The methods disagree on it if two put it in opposite orders, each by more than any stated margin, and it's otherwise too close to tell if one is within that margin. Signs are counted likewise. A percentage is null where the mean size is within the margin. Agreement between methods doesn't show that they're right.", "quantities": [{"quantity": "the reaction's enthalpy at 298 K, in kJ/mol", "methods_and_checks": ["Single points, in Gaussian bases, on PBE0-D3(BJ) structures, with shared vibrational and spin–orbit terms. CCSD(T) is in a triple-zeta basis, with MP2's correction to quadruple zeta. A member may never have been made. The check that follows covers only the members that are marked as within it. On 20 measured enthalpies of splitting dimers (halides of Li, Na, K, Al, Ga, In, Sn and Fe, and Al2Me6), ωB97M-V is off by a mean of 5 kJ/mol (3.1%), and passes the marks that were set beforehand."], "members": [{"member": "GaH2Et (Z = H)", "note": "The dimer is bridged by 2 H.", "ωB97M-V": 99.5, "PBE0-D3(BJ)": 112.4, "r²SCAN-D4": 117.5, "ωB97M(2)": 105.8, "CCSD(T)": 109.9}, {"member": "GaMe2Et (Z = Me)", "note": "It's within the check. The dimer is bridged by 2 Me.", "ωB97M-V": 25.7, "PBE0-D3(BJ)": 29.2, "r²SCAN-D4": 33.9, "ωB97M(2)": 26.2, "CCSD(T)": 30.3}, {"member": "GaEtCl2 (Z = Cl)", "note": "It's within the check. The dimer is bridged by 2 Cl.", "ωB97M-V": 107.4, "PBE0-D3(BJ)": 108.2, "r²SCAN-D4": 109.1, "ωB97M(2)": 107.6, "CCSD(T)": 106.9}], "agreement": {"margin": 4.0, "all methods": {"on_each_member's_sign": {"agree": 3, "disagree": 0}, "on_each_pair's_order": {"agree": 2, "disagree": 1}}, "PBE0-D3(BJ) against ωB97M-V": {"on_each_member's_sign": {"agree": 3, "disagree": 0}, "on_each_pair's_order": {"agree": 2, "disagree": 1}, "mean_difference": 5.73, "mean_absolute_difference_as_percent_of_the_mean_size": 7.4, "mean_absolute_difference_in_changes_between_members_as_percent_of_their_mean_size": 14.8}, "r²SCAN-D4 against ωB97M-V": {"on_each_member's_sign": {"agree": 3, "disagree": 0}, "on_each_pair's_order": {"agree": 2, "disagree": 1}, "mean_difference": 9.3, "mean_absolute_difference_as_percent_of_the_mean_size": 12.0, "mean_absolute_difference_in_changes_between_members_as_percent_of_their_mean_size": 20.0}, "ωB97M(2) against ωB97M-V": {"on_each_member's_sign": {"agree": 3, "disagree": 0}, "on_each_pair's_order": {"agree": 2, "disagree": 0, "too_close_to_tell": 1}, "mean_difference": 2.33, "mean_absolute_difference_as_percent_of_the_mean_size": 3.0, "mean_absolute_difference_in_changes_between_members_as_percent_of_their_mean_size": 7.5}, "CCSD(T) against ωB97M-V": {"on_each_member's_sign": {"agree": 3, "disagree": 0}, "on_each_pair's_order": {"agree": 2, "disagree": 0, "too_close_to_tell": 1}, "mean_difference": 4.83, "mean_absolute_difference_as_percent_of_the_mean_size": 6.7, "mean_absolute_difference_in_changes_between_members_as_percent_of_their_mean_size": 13.3}}}]}